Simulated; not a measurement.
{"formula": "MgAl2(PO4)3", "space_group": "Cc", "property": "band gap", "method": {"name": "HSE06, without phonons or spin–orbit coupling", "program": "dft", "known_error": "We have no test on such magnets, and in our tests on 44 magnetic insulators of 3d metals HSE06 missed the measured gap by 0.7 eV on average."}, "notes": ["The least direct gap is taken within one spin.", "Coordinates of k are in the reciprocal axes of the conventional cell.", "The remaining notes are on the crystal's structure and ground state.", "r²SCAN can give a metal moments that are too large, or that the real one lacks, and can choose the wrong order."], "caution": "The crystal's structure or ground state is in some doubt; see the notes after the results.", "structure": {"cell": {"a": 13.205, "b": 12.826, "c": 8.926, "beta": 91.2}, "sites": [["Mg", "4a", -0.0016, 0.1245, -0.0069], ["Al", "4a", 0.1228, 0.4876, 0.7376], ["Al", "4a", 0.2625, 0.1258, 0.4828], ["P", "4a", 0.0016, 0.3788, -0.0028], ["P", "4a", 0.1451, 0.0174, 0.7383], ["P", "4a", 0.2475, 0.376, 0.4782], ["O", "4a", 0.0157, 0.2671, 0.0462], ["O", "4a", 0.0306, 0.4536, 0.1246], ["O", "4a", 0.0703, 0.0351, 0.1314], ["O", "4a", 0.065, 0.4021, 0.8598], ["O", "4a", 0.0827, 0.0977, 0.8218], ["O", "4a", 0.1881, 0.4192, 0.3427], ["O", "4a", 0.1925, 0.0626, 0.3441], ["O", "4a", 0.204, 0.4191, 0.6233], ["O", "4a", 0.2299, 0.0713, 0.6541], ["O", "4a", 0.2337, 0.2572, 0.4787], ["O", "4a", 0.3582, 0.4034, 0.4681], ["O", "4a", 0.3898, 0.1027, 0.4542]], "relaxed_in": "r²SCAN", "starting_structure": "a calculated one from the Alexandria database"}, "values": {"band_gap_eV": 0.11, "gap_type": "indirect", "valence_top_at": "zone-boundary point k = (0.5, 0.5, 0)", "conduction_bottom_at": "zone-boundary point k = (1, 0, 0)", "least_direct_gap_eV": 0.16, "least_direct_gap_at": "zone-boundary point k = (0.5, 0.5, 0)", "sizes_of_the_largest_moments_within_atomic_spheres_μB": {"O": 0.29}}, "ground_state": {"method": "r²SCAN", "program": "dft", "energy_above_hull_meV_per_atom": 122, "band_gap_eV": 0.0, "magnetic_order": "ferromagnetic", "kind_of_order_is_decided_in_this_method": false}, "notes_on_the_results": {"notes": ["Both edges belong to the minority spin.", "The remaining notes are on the crystal's structure and ground state.", "The magnetic order is undecided, since the lowest states are too close to rank with confidence.", "The ground state's Fermi level lies about 0.3 eV below a gap of about 5.9 eV, with 2 holes between them for every 36 atoms. The crystal's carriers and moments are those of holes in its anions' p bands. A functional without exact exchange spreads such holes too far, and so can a hybrid on the same symmetric structure. A real crystal would probably trap them, on single anions or in bonds between two, and not be a magnetic metal."]}, "run_times": {"this_property": ["HSE06 single point with band energies, 2 runs (36 atoms, 18 k-points, spin-polarised): 2.5 min (bands at 7 k-points) and 3.9 min (bands at 4 k-points) on 32 vCPUs (Intel Xeon)."]}}